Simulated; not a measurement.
{"formula": "La3MnFeS7", "space_group": "P6_3", "property": "altermagnetism and spin splitting", "method": {"name": "r²SCAN", "program": "dft", "known_error": "Its classing of a given order agreed with a second analysis for all 137 antiferromagnets in our tests, and r²SCAN overstated the largest splitting by 40% in the one metal that we set against photoemission (Yang et al., arXiv:2405.12575)."}, "notes": ["A mean splitting is over a k-mesh with points where symmetry allows no splitting, which in our tests made it typically 5% too low, and can hide most of a small one.", "The search can miss an order that alternates from cell to cell, which would be no altermagnet. In our tests on 166 altermagnets that such a search had put below all other sorts of order, a missed one cut that lead by over 25% in a quarter of them, and lay below the altermagnet in two.", "The remaining notes are on the crystal's structure and ground state.", "r²SCAN can choose the wrong magnetic order, or give one to a crystal that really has none."], "caution": "The crystal's structure or ground state is in some doubt; see the notes after the results.", "structure": {"cell": {"a": 10.28, "c": 6}, "sites": [["La", "6c", 0.1396, 0.3755, 0], ["Mn", "2a", 0, 0, 0.2261], ["Fe", "2b", "1/3", "2/3", 0.5844], ["S", "2b", "1/3", "2/3", 0.2129], ["S", "6c", 0.0871, 0.2335, 0.4689], ["S", "6c", 0.1012, 0.5828, 0.7249]], "relaxed_in": "r²SCAN", "starting_structure": "a calculated one from the Materials Project"}, "values": {"is_altermagnet": true, "largest_spin_moment_within_a_sphere_μB": 4.23, "wave_type": "g", "mean_splitting_in_the_top_1_eV_of_filled_states_eV": 0.02, "mean_splitting_in_the_bottom_1_eV_of_empty_states_eV": 0.004, "largest_splitting_in_those_filled_states_eV": 0.087, "is_clearly_below_other_sorts_of_order": true, "best_other_order_less_best_altermagnet_meV_per_magnetic_atom": 11}, "ground_state": {"method": "r²SCAN", "program": "dft", "energy_above_hull_meV_per_atom": 0, "magnetic_order": "antiferromagnetic"}, "notes_on_the_results": {"notes": ["In the calculated order, spins are opposed in all of the Mn–Mn pairs at 3.00 Å. The real crystal's pattern can be another.", "It is an altermagnet, of g-wave type. No translation or inversion takes one spin's atoms to the other's, but a sixfold screw rotation does. So the two spins' bands are split, with a sign that changes across four surfaces through Γ. Of the orders that were searched, the best that isn't an altermagnet lies 11 meV per Mn or Fe atom higher. That compares the best order of each sort on the structure and k-points of the search's rougher runs, and so leaves out what each gains by relaxing. Some planes of its magnetic atoms lie 5.1 Å apart, and with the spins reversed in every other period across those it would be no altermagnet. With no atom moved, that order lies 13 meV per Mn or Fe atom higher. The energy that is given for the best other order counts that one too.", "The splittings leave out spin–orbit coupling, and are between each band and the same band of the other spin at its k-point. The largest splitting found in the top 1 eV of the filled states is 0.087 eV, between −0.11 and −0.03 eV from the valence top, at a point near k = (0.25, 0.25, 0.29). Bands are paired in order of energy, which understates a splitting where they cross. Here k is in the reciprocal axes of the conventional cell.", "The remaining notes are on the crystal's structure and ground state.", "Without a U, the gap in r²SCAN of a compound with moments on an open d shell can be several times too narrow."]}, "run_times": {"this_property": ["r²SCAN single point (24 atoms, 4×4×4 k-mesh, spin-polarised): 43 s on 4 vCPUs (AMD EPYC 9R45).", "r²SCAN single point (48 atoms, 32 k-points, spin-polarised): 72 s on 16 vCPUs (AMD EPYC).", "Together these used 22 vCPU-minutes."]}}